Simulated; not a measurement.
{"formula": "Mg3UN4", "space_group": "I4/mmm", "property": "refractive index and optical absorption", "method": {"name": "r²SCAN by independent particles, moved to HSE06's gap, without excitons, local fields, phonons or spin–orbit coupling", "program": "dft", "known_error": "In our tests on 54 crystals with direct gaps over 1.2 eV, it missed the refractive index measured below the gap by 3% on average, while Abbe numbers were about a quarter too high, and absorption near the edge was often only half the measured."}, "notes": ["The onsets share the error of HSE06's gap. In our three tests on gaps that end in an empty f level, HSE06 without spin–orbit coupling lay 0 to 1.1 eV above the measured optical gap.", "Coordinates of k are in the reciprocal axes of the conventional cell.", "The remaining notes are on the crystal's structure and ground state.", "In our tests against measurement, r²SCAN bound U₂N₃ too strongly, by 0.12 to 0.15 eV per atom, though it had UN's formation energy right.", "The gap in r²SCAN is typically 20 to 30% too narrow, by our tests.", "With spin–orbit coupling a gap in r²SCAN is usually too narrow, so it needn't be nearer the real one than the gap without."], "caution": "Some of these results are doubtful; see the notes after them.", "values": {"refractive_index_at_long_wavelengths": 2.48, "electronic_permittivity": 6.15, "refractive_index_at_589_nm": 2.6, "refractive_index_at_589_nm_by_polarisation": {"across c": 2.58, "along c": 2.64}, "birefringence_at_long_wavelengths": 0.079, "birefringence_at_589_nm": 0.055, "abbe_number": 16, "onset_of_direct_absorption_at_1_per_μm_eV": 3.55, "onset_above_band_gap_eV": 0.88, "onset_of_direct_absorption_at_10_per_μm_eV": 3.63, "direct_absorption_at_589_nm_per_μm": 0, "efficiency_of_an_ideal_solar_cell_0.5_μm_thick_by_direct_absorption_percent": 1.4}, "structure": {"cell": {"a": 4.571, "c": 8.741}, "sites": [["Mg", "2a", 0, 0, 0], ["Mg", "4d", 0, 0.5, 0.25], ["U", "2b", 0, 0, 0.5], ["N", "4c", 0, 0.5, 0], ["N", "4e", 0, 0, 0.2669]], "relaxed_in": "r²SCAN", "starting_structure": "a calculated one, made by putting other elements into a structure from the Materials Project or the Crystallography Open Database and relaxing it with the learned potential PET-OMat"}, "ground_state": {"method": "r²SCAN", "program": "dft", "energy_above_hull_meV_per_atom": 0, "magnetic_order": "none"}, "notes_on_the_results": {"notes": ["Every transition is moved up by 1.57 eV, which makes the least direct gap 2.88 eV, as in HSE06. The band gap in HSE06 is 2.67 eV, and without phonons nothing is absorbed between the two.", "The transition across r²SCAN's least direct gap, at the zone-boundary point k = (0, 0, 1), is forbidden or nearly so: its Kane energy 2|p|²/m is under 0.01 eV. No transition at that point up to 3.0 eV higher has a mean Kane energy of 1 eV.", "Direct absorption that is under 1 per μm, but can still matter in a thick piece, begins at the least direct gap of 2.88 eV.", "The polarisations' onsets lie close together: their spread, from where one reaches 1 per μm to where all do, is 0.04 eV.", "Up to 10 eV, the mean ε₂, smoothed by 0.1 eV, has 5 peaks, of which the lowest in energy and the most prominent are 5.8 at 4.4 eV, 5.9 at 5.4 eV, 8.1 at 6.3 eV and 8.6 at 7.7 eV.", "Sunlight (AM1.5G) offers 4.3 mA/cm² above the band gap of 2.67 eV, of which a film 500 nm thick on a mirror, with no reflection at its front, absorbs 0.6 by direct transitions. With only the radiative loss of a perfect absorber with that gap, a film's efficiency would be 1.4%. That is as uncertain as the absorption near the edge.", "The shift exceeds the gap that it corrects, so the strength of the absorption near the edge is uncertain. With an empty 5f shell, the real absorption can begin far under HSE06's gap. UO₃'s begins about 1 eV under it (Wei et al., Chem. Sci. 16, 6744, 2025), and uranyl salts absorb from 2.5 eV (Skrodzki et al., Sci. Rep. 8, 11629, 2018), though our HSE06 gives UO₂F₂ a gap of 5.0 eV. If p, d or f levels of uranium form a band edge, spin–orbit coupling mixes them, which can brighten a weak or forbidden transition, though not one that parity forbids. r²SCAN misplaces the f levels of uranium, so the transitions from or to them are unreliable.", "Spin–orbit coupling, which is left out, narrows the least direct gap by 0.13 eV, and may move the onsets by as much. A solar cell's efficiency could be far from this one."]}, "run_times": {"this_property": ["HSE06 single point with band energies (8 atoms, 147 k-points, bands at 4 k-points): 37 s on 16 vCPUs (AMD EPYC).", "r²SCAN single point with independent-particle optics, 2 runs (8 atoms, 200 k-points): 5 s (1 k-point for the optics, 23 empty bands) and 55 s (34 empty bands, k·p interpolation between the k-points) on 4 vCPUs.", "Together these used 14 vCPU-minutes."]}}